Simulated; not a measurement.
{"formula": "Pr2NiO4", "space_group": "P4_2/ncm", "property": "lattice thermal conductivity", "of": {"temperature_K": 300}, "method": {"name": "the phonons' Boltzmann equation with three-phonon, four-phonon and isotope scattering but none by spins, and wave-like tunnelling between branches, on forces from r²SCAN+U", "program": "Our DFT code, phono3py 4.13 and FourPhonon 1.3, with our own scripts for the force constants", "known_error": "In our test of r²SCAN near 300 K on 7 crystals with such strongly damped phonons, it was typically a factor of 1.4 from the measured value, and mostly too low. None of those was a metal or a magnet, or held hydrogen."}, "notes": ["The conductivity is a mean over directions, for the perfect lattice as it is at 0 K, whether or not that survives to this temperature.", "The force constants were fitted to the forces in 50 randomly displaced supercells, with Born charges found by perturbation theory in our DFT code with PBEsol+U, on the crystal as relaxed in that, with a U of 6.2 eV on Ni.", "The strongest bonds set the cubic forces' share, which says little of a loosely held atom.", "The carriers' medians are weighted by the heat that each mode carries, and that of the free path needn't be the product of the other two. These medians follow whichever modes still carry the heat, so more scattering can raise them.", "Branches are counted from the lowest at each wavevector.", "The phonons' mesh has 243 wavevectors, and a listed mode's share of the heat is that of all its equivalent wavevectors together. The modes nearest Γ also stand for the longer waves that the mesh misses, so their shares, and those of the lowest frequencies, depend on the mesh.", "Tunnelling between branches is in the conductivity, and is left out of the shares of the heat and of the medians.", "The 4f levels of Pr, which scatter phonons and hold heat in a real crystal, are left out.", "The heat capacity and the diffusivity too are the vibrations' alone.", "Wavevectors q are in the reciprocal axes of the conventional cell.", "Our tests of these vibrations against measurement had no crystal with a partly filled 4f shell in the core.", "The remaining notes are on the crystal's structure and ground state.", "Pr is calculated as trivalent, with its 4f electrons held in the core, so their moment and levels are left out. Its PAW file is pslibrary's, regenerated with an added f projector that was set by agreement with VASP.", "Pr's filled 4f level can really lie above the anions' bands, and narrow the gap greatly.", "In our tests on oxides of divalent Mn or Ni, the gap in r²SCAN with a U was mostly too narrow, by up to 1.8 eV.", "r²SCAN+U can choose the wrong magnetic order, or give one to a crystal that really has none."], "caution": "Some of these results are doubtful; see the notes after them.", "values": {"conductivity_W_per_m_K": 3.5, "conductivity_by_axis_W_per_m_K": {"a": 3.4, "b": 3.4, "c": 3.6}, "isotopically_pure_conductivity_W_per_m_K": 3.5, "conductivity_in_100_nm_grains_W_per_m_K": 2.8, "conductivity_by_axis_within_one_100_nm_grain_W_per_m_K": {"a": 2.8, "b": 2.8, "c": 2.9}, "frequency_below_which_heat_is_carried_in_100_nm_grains_cm-1": {"50%": 71, "90%": 300}, "percent_of_heat_by_the_lowest_three_branches_in_100_nm_grains": 43, "lattice_thermal_diffusivity_mm2_per_s": 1.3, "isochoric_heat_capacity_MJ_per_m3_K": 2.58, "heat_carriers": {"median_free_path_nm": 16, "median_speed_km_per_s": 2.9, "median_lifetime_ps": 5.2, "percent_of_heat_capacity_that_carries_half_the_heat": 0.81}, "frequency_below_which_heat_is_carried_cm-1": {"50%": 60, "90%": 260}, "percent_of_heat_by_frequency_cm-1": {"0 to 50": 35, "50 to 100": 40, "100 to 150": 8, "150 to 200": 3, "200 to 250": 3, "250 to 300": 3, "300 to 350": 2, "350 to 400": 1, "400 to 450": 0, "over 450": 5}, "percent_of_heat_by_branch": {"1": 17, "2": 20, "3": 14, "4": 5, "5": 13, "6": 2, "7 to 84": 28}, "modes_that_carry_the_most_heat": [{"branch": 1, "at": "q = (1/9, 0, 0)", "equivalent_wavevectors": 4, "frequency_cm-1": 21, "speed_km_per_s": 3.1, "lifetime_ps": 52, "percent_of_heat": 5.2}, {"branch": 5, "at": "q = (1/9, 0, 1/3)", "equivalent_wavevectors": 8, "frequency_cm-1": 66, "speed_km_per_s": 5.7, "lifetime_ps": 6.4, "percent_of_heat": 4.8}, {"branch": 2, "at": "q = (1/9, 0, 0)", "equivalent_wavevectors": 4, "frequency_cm-1": 26, "speed_km_per_s": 3.8, "lifetime_ps": 31, "percent_of_heat": 4.6}, {"branch": 2, "at": "q = (1/9, 0, 1/3)", "equivalent_wavevectors": 8, "frequency_cm-1": 38, "speed_km_per_s": 3.4, "lifetime_ps": 16, "percent_of_heat": 4.2}, {"branch": 5, "at": "q = (1/9, 1/9, 1/3)", "equivalent_wavevectors": 8, "frequency_cm-1": 77, "speed_km_per_s": 5.3, "lifetime_ps": 5.2, "percent_of_heat": 2.9}, {"branch": 2, "at": "q = (1/9, 1/9, 0)", "equivalent_wavevectors": 4, "frequency_cm-1": 30, "speed_km_per_s": 3.1, "lifetime_ps": 28, "percent_of_heat": 2.6}, {"branch": 3, "at": "q = (1/9, 1/9, 0)", "equivalent_wavevectors": 4, "frequency_cm-1": 53, "speed_km_per_s": 4.9, "lifetime_ps": 12, "percent_of_heat": 2.6}, {"branch": 5, "at": "q = (0, 0, 1/3)", "equivalent_wavevectors": 2, "frequency_cm-1": 57, "speed_km_per_s": 6.2, "lifetime_ps": 8.4, "percent_of_heat": 2.5}], "heat_capacity_weighted_anharmonic_linewidth_percent_of_frequency": 4.4, "cubic_forces_at_classical_thermal_displacements_percent_of_harmonic": 15, "four_phonon_percent_of_heat_carrying_phonons_scattering": 9, "tunnelling_percent_of_conductivity": 19}, "structure": {"origin_choice": 2, "cell": {"a": 5.518, "c": 12.312}, "sites": [["Pr", "8i", 0.0125, 0.0125, 0.1361], ["Ni", "4c", 0, 0, 0.5], ["O", "4a", 0.75, 0.25, 0], ["O", "4e", 0.25, 0.25, 0.4781], ["O", "8i", 0.0426, 0.0426, 0.6776]], "relaxed_in": "r²SCAN+U (U = 2.4 eV on Ni)", "starting_structure": "a measured one from the Crystallography Open Database"}, "ground_state": {"method": "r²SCAN+U", "program": "our DFT code", "energy_above_hull_meV_per_atom": 10, "magnetic_order_without_4f_moments": "antiferromagnetic"}, "notes_on_the_results": {"notes": ["The forces are those of the antiferromagnetic state that was calculated, at 0 K. Its spins then have less symmetry than the crystal, so the fit averages the force constants over their domains, and misses the harmonic forces by 0.3%. Heat that the spins carry is left out, and so is their scattering of phonons. That scattering would lower the lattice's part, above all where the spins are disordered. In our test at 300 K, MnF₂, MnO and MnTe, and NiO and Fe₂O₃ with a U, came out at 0.7 to 1.4 times their measured conductivities, but Cr₂O₃ at 3.4 times.", "The conductivity would be 8% higher without four-phonon scattering, and 1% lower in the relaxation-time approximation.", "Our own correction for the longest sound waves, which phono3py's mesh samples poorly, gives 12% of the conductivity.", "The grains' walls are taken to scatter every phonon. The conductivity in grains includes 0.67 W/(m K) of tunnelling, which was calculated again with the walls' scattering added to the modes' widths. The values by axis within one grain include tunnelling.", "Tunnelling isn't calculated again for the mean values without four-phonon scattering and with one isotope of each element, but is held at 0.67 W/(m K).", "By the fitted force constants, the lowest optical mode at Γ is 74 cm⁻¹, moving the atoms mostly perpendicular to c, with 75% of its kinetic energy on Pr, 15% on Ni and 10% on O; and the lowest mode of the waves that double the cell, at Z, is 42 cm⁻¹, moving the atoms mostly perpendicular to c, with 73% of its kinetic energy on Pr, 14% on O and 13% on Ni. A mode can be low because its atoms are heavy, so these shares needn't show which atom is held most loosely.", "At 300 K its phonons are strongly damped. Heat then also shifts their frequencies, which is left out, and can change the value by a third or more.", "A separate calculation of its harmonic spectrum, by frozen waves, found no imaginary mode at its own wavevectors."]}, "run_times": {"this_property": ["Drawing of randomly displaced supercells: 2 s on 4 vCPUs (AMD EPYC).", "Our DFT code, r²SCAN+U single point, 54 runs (spin-polarised): from 15 s (84 atoms, 2 k-points) to 2.3 min (140 atoms, 2×2×2 k-mesh) on 16 vCPUs, summing to 38 min.", "Our DFT code, PBEsol+U single point (28 atoms, 32 k-points, spin-polarised): 46 s on 4 vCPUs (AMD EPYC).", "Our DFT code, PBEsol+U single point (28 atoms, 100 k-points, spin-polarised): 32 s on 16 vCPUs (AMD EPYC).", "Our DFT code, PBEsol+U relaxation (28 atoms, 32 k-points, spin-polarised, 7 steps): 2.0 min on 16 vCPUs (AMD EPYC).", "Our DFT code, PBEsol+U single point with band energies, 2 runs (28 atoms, 100 k-points, spin-polarised): 40 s (bands at 25 k-points) and 44 s (bands at 89 k-points) on 16 vCPUs (AMD EPYC).", "Our DFT code, PBEsol+U DFPT permittivity and Born charges with their ground state (28 atoms, 48 k-points, 192-point k-mesh for the field's response in a reduced basis, spin-polarised): 9.4 min on 16 vCPUs (AMD EPYC).", "phono3py and FourPhonon, phonon Boltzmann transport with three-phonon scattering and randomly sampled four-phonon processes, after a fit of force constants to given forces (28 atoms, 243 three-phonon q-points): 4.9 min on 16 vCPUs (AMD EPYC).", "Together these used 15 vCPU-hours."]}}